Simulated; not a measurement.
{"formula": "Ba2MgWN4", "space_group": "Pmmn", "property": "band gap", "method": {"name": "HSE06, without phonons or spin–orbit coupling, but for the values that name the coupling", "program": "dft", "known_error": "In our tests on 150 semiconductors to which it gave 1 to 4 eV, HSE06 missed the measured gap by 0.3 eV on average, and was up to about 1 eV too narrow in ionic ones."}, "notes": ["HSE06's band edges were sought on its k-mesh, at points where the ground state's bands lie at or near their edges, and where its own levels pointed to a narrower gap. So a place that symmetry doesn't fix is usually taken from those bands, and is only rough.", "The change that spin–orbit coupling makes to the gap is from HSE06 made self-consistent with it.", "Coordinates of k are in the reciprocal axes of the conventional cell."], "structure": {"origin_choice": 2, "cell": {"a": 6.089, "b": 7.202, "c": 6.541}, "sites": [["Ba", "4e", 0.25, -0.0004, 0.2453], ["Mg", "2a", 0.25, 0.25, 0.6912], ["W", "2b", 0.25, 0.75, 0.6872], ["N", "4e", 0.25, 0.5237, 0.8342], ["N", "4f", 0.5078, 0.25, 0.4851]], "relaxed_in": "r²SCAN", "starting_structure": "a calculated one from the Alexandria database"}, "values": {"band_gap_eV": 2.26, "gap_type": "indirect", "valence_top_at": "zone-boundary point k = (0, 0, 0.5)", "conduction_bottom_at": "Γ", "least_direct_gap_eV": 2.46, "least_direct_gap_at": "near k = (0, 0, 0.4)", "band_gap_with_spin_orbit_eV": 2.26, "least_direct_gap_with_spin_orbit_eV": 2.47}, "ground_state": {"method": "r²SCAN", "program": "dft", "energy_above_hull_meV_per_atom": 39, "band_gap_eV": 1.64, "band_gap_with_spin_orbit_eV": 1.64, "magnetic_order": "none"}, "run_times": {"this_property": ["HSE06 single point with band energies, 2 runs (16 atoms): 19 s (3×3×3 k-mesh, bands at 2 k-points) and 24 s (36 k-points, bands at 5 k-points) on 16 vCPUs (AMD EPYC).", "HSE06+SOC single point with band energies (16 atoms, 3×3×3 k-mesh, bands at 2 k-points): 85 s on 32 vCPUs (AMD EPYC).", "Together these used 57 vCPU-minutes."]}}